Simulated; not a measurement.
{"property": "XPS core-level shifts at a defect", "host": "tetragonal SrTiO₃", "formula": "SrTiO3", "space_group": "I4/mcm", "defect": "an interstitial H", "symbol": "H_i(+1)", "charge": 1, "series": ["Core-level shifts of the host's atoms around an interstitial guest in tetragonal SrTiO₃"], "method": "Every value is calculated by DFT, and not measured, in the plane-wave PAW program VASP 6.6.1. The cell has 130 sites, on a lattice from r²SCAN in our DFT code, with one mean-value k-point, a cutoff of 410 eV and the PAW files H, O, Sr_sv and Ti_sv. The start is the lowest state of this charge in an earlier search of many sites, shapes and spins, in r²SCAN and HSE06. Its relaxation is in the meta-GGA r²SCAN, as a closed shell. That state's bonds, charges and core levels are used to choose at most three atoms, within 5.5 Å of the defect. On that structure, r²SCAN, the screened hybrid HSE06 and the GGA PBEsol give each one's binding energy as the difference of two total energies (ΔSCF), without and with a whole core hole. Its electron leaves the cell, the valence electrons relax, and the atoms and the other core electrons are held. The hole has no spin, and there is no spin–orbit coupling. Such an energy holds a constant of the PAW file, so only its shift is given, from a reference in the same supercell. Our own code aligns each cell with the perfect one by its far atoms' core levels, and takes out the potential of a charged defect's images, as Kumagai and Oba's point charges (Phys. Rev. B 89, 195205) in the crystal's calculated static permittivity. Bader charges are from critic2, with the smooth valence density summed in the whole density's basins, so they can differ from all-electron ones. The warm-ups start from neutral atoms' density, which in a charged cell draws a harmless warning from VASP's mixer (BRMIX).", "definitions": "A positive shift is to a higher binding energy. It's that between two peaks of one sample, with one Fermi level, in the limit of few defects. A defect that moves the Fermi level also moves all the peaks together, which isn't counted. A charged defect's own potential is counted, with no screening by free carriers or by a nearby defect of the other sign. The initial-state part is from the Kohn–Sham core level in the ground state, and the screening part is the rest, which is negative where the electrons screen the hole better than at the reference. The final state is the one that an SCF with a closed shell reached, and there are no satellites, widths or intensities. Few atoms lie beside a dilute defect, so a shift doesn't show that its peak could be seen. A small v is a vacancy.", "lab_check": "This method missed its lab check, whose mark was a mean miss of 25%. On 36 shifts of a host's atom with one or two known bonds changed, r²SCAN's mean miss was 0.63 eV, or 56% of the measured shifts' mean size (59% in HSE06 and 52% in PBEsol). Of the 34 that were measured at 0.3 eV or more, it gave 33 the right sign and 1 almost no shift, but it gave the smaller shift of Si–H in silicon the wrong sign. All are lines of O, C, Si, Ge or As, so no metal's line was checked, and none was measured at a lone defect in a bulk crystal. They are of the same bond at a surface, at an interface or in a film, where its strain, screening and charge differ. Our shift was too large in 13 of the 14 where our defect was charged (mostly O–H), and too small in 15 of the 22 where it was neutral. On 6 shifts between two forms of a guest, mostly in heavily doped or implanted samples, r²SCAN's mean miss was 2.55 eV (89%), with every sign right. Most of that miss is from two shifts in SiO₂ between forms of opposite charge, which it made about 2.5 times too large.", "known_error": "In our tests in r²SCAN, a cell about twice as large moved 35 shifts at 16 charged defects by a mean 0.02 eV (1.5% of their mean size) and at most 0.08, and 12 shifts at 6 neutral ones by a mean 0.04 eV (6%) and at most 0.15, at a deep defect in silicon. A cutoff of 600 eV with harder PAW files for the light elements moved 20 shifts by a mean 0.01 eV (0.7%). Like atoms' core levels in the perfect cells differ by up to 0.04 eV, and mostly by under 0.01, so a shift of under 0.1 eV means little. Searching 61 defects again, with three times the random moves, found a lower state at 7 of their 183 stable charges (4%).", "notes": ["H has no core level.", "In the lab check, r²SCAN gave this defect's O with 1 H at 0.97 Å, 2 Ti at 2.11 Å and 2 Sr at 2.65 to 2.69 Å a 1s shift of +2.14 eV from the host's mean line."], "lines": [{"line": "O 1s", "atom": "O2", "which": "an O that is bonded to H, and is on or near a site of its own, 1.0 Å from the nearest part of the defect", "neighbours_in_r²SCAN": "1 H at 0.97 Å, 2 Ti at 2.11 Å and 4 Sr at 2.65 to 3.03 Å", "Bader_charge_in_r²SCAN_e": -1.36, "against": "the line of O on the same kind of site in the perfect crystal", "shift_eV": {"r²SCAN": 2.15, "HSE06": 2.18, "PBEsol": 1.93}, "shift_from_the_mean_line_of_all_its_sites_eV": {"r²SCAN": 2.14, "HSE06": 2.18, "PBEsol": 1.93}, "agreement_between_methods": "The three methods agree on the sign. They span 0.25 eV, or 12% of their mean size.", "parts_in_r²SCAN_eV": {"initial_state": 1.2, "screening": 0.95}, "alignment_and_images_included_in_r²SCAN_eV": 0.02, "reference_sites_in_r²SCAN": [{"is_this_atom's": true, "share": 0.67, "neighbours": "2 Ti at 1.96 Å and 4 Sr at 2.67 to 2.85 Å", "Bader_charge_e": -1.31, "shift_from_the_mean_eV": 0.0}, {"share": 0.33, "neighbours": "2 Ti at 1.96 Å and 4 Sr at 2.76 Å", "Bader_charge_e": -1.31, "shift_from_the_mean_eV": 0.01}]}, {"line": "Sr 3d", "atom": "Sr8", "which": "the Sr whose bonds the defect changes most, or one of several such, which is on or near a site of its own, 2.4 Å from the nearest part of the defect", "neighbours_in_r²SCAN": "1 H at 2.43 Å and 12 O at 2.57 to 3.03 Å", "Bader_charge_in_r²SCAN_e": 1.62, "against": "the line of Sr in the perfect crystal", "shift_eV": {"r²SCAN": -0.06, "HSE06": -0.06, "PBEsol": -0.07}, "agreement_between_methods": "The three methods agree that it's within 0.1 eV of zero. They span 0.01 eV.", "parts_in_r²SCAN_eV": {"initial_state": -0.03, "screening": -0.03}, "alignment_and_images_included_in_r²SCAN_eV": 0.02, "reference_sites_in_r²SCAN": [{"neighbours": "12 O at 2.67 to 2.85 Å", "Bader_charge_e": 1.63}]}], "structure_in_r²SCAN": {"shape": "One H lies between the sites, with 1 O at 0.97 Å.", "largest_force_eV_per_Å": 0.03, "triplet_above_the_closed_shell_at_this_structure_and_k_point_eV": 2.58, "nearest_and_most_shifted_atoms": {"columns": "atom, x, y and z (Å from the defect's middle), Bader charge (e), and initial-state shift (eV; O 1s, Sr 3d and Ti 2p) from its own site in the perfect crystal, or for one of the defect's own atoms from its reference", "rows": ["H1 0.000 0.000 0.000 +0.61 –", "O2 0.662 -0.712 -0.005 -1.36 +1.20", "O3 0.371 1.950 -0.005 -1.31 +0.07", "O4 -2.015 -0.430 0.004 -1.31 +0.09", "Ti5 2.067 0.864 0.034 +2.27 -0.12", "Ti6 -0.920 -2.106 0.032 +2.27 -0.11", "Sr7 -0.891 0.822 -2.081 +1.62 -0.03", "Sr8 -0.880 0.811 2.114 +1.62 -0.03", "O9 1.922 0.801 1.958 -1.30 +0.01", "O10 1.950 0.800 -1.946 -1.30 +0.02", "O11 -0.845 -1.973 1.957 -1.30 +0.01", "O12 -0.860 -1.988 -1.947 -1.30 +0.02", "O13 -2.355 2.297 0.013 -1.28 +0.00", "Sr14 1.936 -1.993 -1.947 +1.64 +0.05", "Sr15 1.926 -1.991 1.992 +1.64 +0.05", "O16 3.391 -0.481 0.014 -1.29 +0.10", "O17 0.440 -3.428 0.004 -1.29 +0.10", "O18 3.185 2.309 0.018 -1.27 +0.35", "O19 -2.351 -3.244 0.016 -1.27 +0.34"]}, "primitive_cell_Å": ["-5.5178 0.0000 0.0000", "0.0000 -5.5178 0.0000", "2.7589 2.7589 3.9129"], "supercell_matrix": [[-2, 1, 0], [-1, -1, 1], [2, 1, 3]], "nearest_image_Å": 12.3}, "run_times": ["r²SCAN relaxation in VASP, with core levels, a triplet's single point and Bader charges (131 atoms): 1,246 s on 16 vCPUs (AMD EPYC).", "r²SCAN relaxation of the perfect cell in VASP, with core levels and Bader charges (130 atoms): 259 s on 16 vCPUs (AMD EPYC).", "r²SCAN single point in VASP, and its Bader charges in critic2, 2 runs (130 to 131 atoms): 239 to 336 s each on 16 vCPUs (AMD EPYC).", "r²SCAN single points without a core hole and with each, in VASP, from a semilocal warm-up, 3 runs (130 to 131 atoms): 279 to 1,327 s each on 16 vCPUs (AMD EPYC).", "HSE06 single point without a core hole, in VASP, from a semilocal warm-up, 2 runs (130 to 131 atoms): 1,361 to 1,410 s each on 16 vCPUs (AMD EPYC).", "HSE06 single point with a core hole, in VASP, from a semilocal warm-up, 5 runs (130 to 131 atoms): 908 to 1,449 s each on 16 vCPUs (AMD EPYC).", "PBEsol single points without a core hole and with each, in VASP, from a semilocal warm-up, 3 runs (130 to 131 atoms): 173 to 452 s each on 16 vCPUs (AMD EPYC).", "PBEsol single point without a core hole, in VASP, from a semilocal warm-up (130 atoms): 203 s on 16 vCPUs (AMD EPYC)."]}